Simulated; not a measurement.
{"formula": "ErS2", "space_group": "P2_1/c", "property": "Bader charges", "method": {"name": "r²SCAN, with Bader's analysis of the density", "program": "our DFT code", "known_error": "In our tests on ten compounds of lanthanides with 4f in the core, our DFT code's charge on the lanthanide was 0.03 to 0.08 e higher than VASP's, and no other element's differed by more."}, "notes": ["Sites are numbered by element in the order of the structure's list, and are given only where an element's atoms differ by 0.05 e or more.", "A Bader charge is not an oxidation state: in a salt it's usually smaller, and in an alloy it also counts how the atoms share the space.", "Our own script averages the atoms' charges, and gives any maximum of the density on a bond between two like atoms of a non-metal or metalloid to those atoms.", "The remaining notes are on the crystal's structure and ground state.", "A real form can lie above another if it is made at high pressure or temperature. DFT can also misrank two forms, as r²SCAN puts rutile above anatase, and hcp Co above bcc.", "Er is calculated as trivalent, with its 4f electrons held in the core, so their moment and levels are left out. Its PAW file is pslibrary's, regenerated with an added f projector that was set by agreement with VASP."], "caution": "The crystal's structure or ground state is in some doubt; see the notes after the results.", "structure": {"cell": {"a": 7.81, "b": 3.86, "c": 7.78, "beta": 90.14}, "sites": [["Er", "4e", 0.2251, 0.2115, 0.3707], ["S", "4e", 0.1308, 0.7379, 0.1257], ["S", "4e", 0.4964, 0.6629, 0.3883]], "relaxed_in": "r²SCAN", "starting_structure": "a calculated one from the Materials Project"}, "values": {"mean_charges_e": {"Er": 1.97, "S": -0.99}, "charges_of_unlike_sites_e": {"S1": -1.31, "S2": -0.66}, "mean_basin_volumes_Å3": {"Er": 14.2, "S": 22.2}}, "ground_state": {"method": "r²SCAN", "program": "our DFT code", "energy_above_hull_meV_per_atom": 29, "magnetic_order_without_4f_moments": "none"}, "notes_on_the_results": {"notes": ["The remaining notes are on the crystal's structure and ground state.", "Another structure of this formula, one from OQMD in space group C2/m, lies 21 meV per atom below the crystal.", "At its size, the gap in r²SCAN is typically 20 to 40% too narrow, by our tests, and can be under half the real one."]}, "run_times": {"this_property": ["Our DFT code, r²SCAN single point with Bader charges (12 atoms, 160 k-points): 26 s on 4 vCPUs (AMD EPYC)."]}}